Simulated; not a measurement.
{"formula": "Ba2InO3F", "space_group": "P4/nmm", "property": "point defect", "of": {"defect": "Mg on In's site"}, "method": {"name": "DD-RSH-CAM supercell at one k-point, with the atoms held where r²SCAN left them after a search in PBEsol, and corrected for its size", "program": "VASP 6.6.1, with our DFT code for the band gap and the permittivities, and pydefect 0.10.1 for the correction", "known_error": "Four deep acceptors' levels were 0.4 to 1.2 eV deeper than measured."}, "notes": ["Charges from +1 to −1 were calculated, in a supercell of 112 atoms whose images lie 11.8 Å apart. There, at one mean-value k-point, away from Γ, VASP relaxed eight defect structures with PBEsol, and then, with r²SCAN, the best at each charge that the defect held. A relaxation stops, often at its first step in the second functional, once it is predicted to gain under 4 meV more in the first or 8 meV in the second, and that gain is counted. One that runs out of steps may have up to 50 meV left. The size correction (after Kumagai and Oba) uses a static permittivity of 15 to 23 by axis.", "Only the nearest neighbours are listed, so longer bonds may be left out.", "In our tests on nine oxides of Zn, Cd or main-group metals, DD-RSH-CAM's gap was always wider than the measured one, by 0.7 eV on average. So this gap may be too wide, and levels may lie nearer one edge or both than is given.", "The remaining notes are on the crystal's structure and ground state.", "The gap in r²SCAN is typically 20 to 30% too narrow, by our tests."], "structure": {"origin_choice": 2, "cell": {"a": 4.178, "c": 13.923}, "sites": [["Ba", "2c", 0.25, 0.25, 0.1021], ["Ba", "2c", 0.25, 0.25, 0.3801], ["In", "2c", 0.25, 0.25, 0.7663], ["O", "2c", 0.25, 0.25, 0.9179], ["O", "4f", 0.75, 0.25, 0.2591], ["F", "2c", 0.25, 0.25, 0.5743]], "relaxed_in": "r²SCAN", "starting_structure": "a calculated one from the Materials Project"}, "values": {"host_band_gap_eV": 5.1, "stable_charges": [0, -1], "further_charges_may_be_stable": true, "transition_levels": [{"charges": "0/-1", "above_valence_band_eV": 1.6, "below_conduction_band_eV": 3.5}]}, "ground_state": {"method": "r²SCAN", "program": "our DFT code", "energy_above_hull_meV_per_atom": 0, "magnetic_order": "none"}, "notes_on_the_results": {"notes": ["VASP then ran DD-RSH-CAM on three of the defect's structures and on the perfect cell, with the atoms held. Those are the states that were stable in r²SCAN or might become so, and the hybrid hasn't tested any other charge. The valence-band top is the perfect cell's highest level, moved by r²SCAN's step from its k-point to the true top, and the gap of 5.1 eV is DD-RSH-CAM's by our DFT code. DD-RSH-CAM's share of exact exchange falls from 100% at short range to 28% at long range, which is the inverse of the crystal's electronic permittivity, and is half way between at 0.4 Å.", "As the Fermi level rises through the gap, the defect's charge goes from 0 to −1. (0/−1) lies 1.60 eV above the valence-band top and 3.50 eV below the conduction-band bottom. No positive state was found to be stable in the gap (but no starting structure put a second hole into the first one's distortion).", "Counting from the valence-band top, the study from r²SCAN's energies, in HSE06's gap of 3.6 eV, has (0/−1) at 0.75 eV. That puts (0/−1) 2.87 eV below HSE06's conduction-band bottom. That study's energy at a charge of 0 isn't plain r²SCAN's, whose self-interaction tends to spread a carrier. The trapped hole's energy is taken from its orbital, as calculated in the same structure without that carrier.", "At a charge of −1, it has 5 O at 2.03 to 2.07 Å, where In had 5 O at 2.12 Å. At a charge of 0, with one unpaired electron and 91% of the atoms' spin on one O, it has 5 O at 2.04 to 2.08 Å, where In had 5 O at 2.12 Å.", "With self-interaction taken out, the study in r²SCAN traps a hole 0.75 eV from the valence-band top, at a charge of 0. Methods can differ by half an eV or more on such a carrier, even on one structure."]}, "run_times": {"this_property": ["Our DFT code, r²SCAN DFPT permittivity and Born charges with their ground state (14 atoms, 36 k-points, further k-points of its own for the field's response): 9 s on 16 vCPUs (AMD EPYC).", "Our DFT code, RPA@r²SCAN dielectric matrix at one q-point with its ground state (14 atoms, 4 k-points, 1,014 empty bands, 150 eV screening cutoff): 24 s on 16 vCPUs (AMD EPYC).", "Our DFT code, DD-RSH-CAM single point (14 atoms, 36 k-points): 41 s on 16 vCPUs (AMD EPYC).", "Our DFT code, DD-RSH-CAM's screened stand-in single point with band energies (14 atoms, 36 k-points, bands at 1 k-point): 51 s on 16 vCPUs (AMD EPYC).", "Our DFT code, r²SCAN single point (14 atoms, 36 k-points): 6 s on 4 vCPUs (AMD EPYC).", "Our DFT code, HSE06 single point with band energies (14 atoms, 36 k-points, bands at 1 k-point): 43 s on 16 vCPUs (AMD EPYC).", "Our DFT code, r²SCAN single point with band energies (14 atoms, 147 k-points, bands at 4 k-points): 11 s on 4 vCPUs (AMD EPYC).", "Our DFT code, r²SCAN DFPT Γ-point phonons, permittivity and Born charges with their ground state (14 atoms, 36 k-points, further k-points of its own for the field's response): 23 s on 16 vCPUs (AMD EPYC).", "pydefect, finite-size charge corrections, 19 runs: 2 to 4 s each on 4 vCPUs (AMD EPYC), summing to 51 s.", "Its runs, timed or not, include those on the perfect crystal, and the semilocal search for the defect's structures."]}}